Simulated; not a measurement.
{"formula": "YbPtGa", "space_group": "Pnma", "property": "optical response and colour of a metal", "method": {"name": "r²SCAN", "program": "dft", "known_error": "In our tests on 21 metals, its reflectance near 633 nm missed the measured one by 4 percentage points in the median, but by 19 to 28 in copper, TiN and AuAl₂, and in an earlier test by 38 in VN."}, "notes": ["The spectrum is that of independent particles, without local fields or spin–orbit coupling. The free electrons' damping isn't calculated, but taken as 0.1 eV. The transitions between bands are smeared by 0.1 eV, and their lifetimes, which would smooth peaks and dips, are left out.", "A reflectance is a flat surface's at normal incidence, and the colour is that of its mirror reflection in daylight. They and ε are means over polarisations. The film is free-standing and has that mean ε, and the sunlight is AM1.5G. The sphere is far smaller than the wavelength, and a value for a range is a mean over photon energy. The dip is the lowest clear local minimum from 390 to 750 nm, and its place is only rough.", "Correlation, which makes the electrons of a narrow f band heavier, is left out, so the real plasma energies are probably lower. r²SCAN misplaces the f levels of Yb, so the transitions from or to them are unreliable.", "The lowest plasmon is taken as the first energy at which ε₁ rises through zero with an ε₂ under 2, or under 5 if that zero is sharp. The strongest peak of energy loss can lie far higher. Over 8 eV ε₁ often grazes zero, so the plasmon can be many eV wide, and another zero could have counted. Its energy hasn't been tested against measurement.", "The remaining notes are on the crystal's structure and ground state.", "r²SCAN binds trivalent Yb too weakly, by about 0.6 eV for each Yb atom beyond its usual error, and divalent YbCl₂ by 0.4, in our tests against measurement. It also puts Yb's filled 4f levels too high, which narrows the gap of a compound of divalent Yb or closes it."], "caution": "The crystal's structure or ground state is in some doubt; see the notes after the results.", "structure": {"cell": {"a": 6.918, "b": 4.364, "c": 7.638}, "sites": [["Yb", "4c", 0.0166, 0.25, 0.1914], ["Pt", "4c", 0.2818, 0.25, 0.8953], ["Ga", "4c", 0.1652, 0.25, 0.5734]], "relaxed_in": "r²SCAN", "starting_structure": "a calculated one from the Materials Project"}, "values": {"unscreened_plasma_energy_of_free_electrons_eV": 3.43, "least_unscreened_plasma_energy_over_polarisations_eV": 2.54, "polarisation_of_plasmon_and_onset": "along b", "lowest_plasmon_eV": 13.92, "interband_onset_eV": null, "reflectance_percent": {"450 nm": 49, "550 nm": 48, "633 nm": 56, "650 nm": 59}, "permittivity_at_633_nm": {"ε1": -5.0, "ε2": 11}, "dip_in_reflectance": {"wavelength_nm": 400, "reflectance_percent": 40}, "interband_ε2": {"0.5 eV": 94, "0.75 eV": 75, "1 eV": 43, "1.25 eV": 29, "1.5 eV": 20, "2 eV": 11, "3 eV": 8.9, "5 eV": 6.0}, "plasmonic_quality_−ε1/ε2_at_633_nm": 0.47, "colour_CIELAB": {"L*": 75, "a*": 5, "b*": 1, "C*": 5}, "sunlight_absorbed_by_an_opaque_piece_percent": 37, "daylight_through_a_10_nm_film_percent": 36, "width_of_hyperbolic_range_eV": 0.0, "absorption_of_a_small_sphere_in_water_um2_per_um3": {"400 to 700 nm": 23, "700 to 1350 nm": 4.8}, "mean_interband_ε2_from_800_to_2500_nm": 49}, "ground_state": {"method": "r²SCAN", "program": "dft", "energy_above_hull_meV_per_atom": 0, "magnetic_order": "none"}, "notes_on_the_results": {"notes": ["The free electrons' plasma energy is 3.43 eV (3.4 along a, 4.1 along b and 2.5 along c). The plasmon is given for light polarised along b, where the crystal conducts best. That polarisation's ε₁ first rises through zero at 3.19 eV, but with an ε₂ of 8.2 that is too damped to count as a plasmon. The lowest zero that is sharp, or has little loss, is the plasmon at 13.92 eV.", "Up to 8 eV, the mean ε₂ of the transitions between bands has a local peak of 12 at 3.3 eV. For light polarised along b, the ε₂ of the transitions between bands is already over 1 at 0.3 eV, the lowest energy that is looked at, so no onset is given. A clear window, in which it stays under 1 just above the plasmon, is looked for only where the plasmon lies under 5 eV.", "At 633 nm, depending on the polarisation, it reflects 57% along a, 57% along b and 53% along c, a contrast of 4 points.", "Between 0.5 and 5 eV, a small sphere of it in water absorbs with its most prominent peak at 2.94 eV, where its cross-section for each volume is 33 μm² per μm³ and ε is −1.8 + 7.3i for the polarisation that absorbs most. By 5 eV that cross-section has risen further, to 72. The sphere's plasmon needs ε₁ near −3.5 and a small ε₂.", "From 6.51 eV to 8 eV, the highest that is looked at, ε₁ is negative for one polarisation and positive for another, and that is the widest of several such stretches. But to count as hyperbolic it has to be larger in size than ε₂ in both, and no such range is 0.05 eV wide. Within that stretch it comes nearest at 6.86 eV, where ε is 0.86 + 3.6i along a, −0.23 + 4.4i along b and −1.0 + 4.2i along c.", "The remaining notes are on the crystal's structure and ground state.", "Learned potentials relaxed some other structures of this formula and put them higher, and DFT didn't calculate them, so one may still be lower.", "Spin–orbit coupling takes the ground state's density of states at the Fermi level from 0.95 to 1.62 per eV per atom. So large a change may come from a sharp peak, and is then unreliable."]}, "run_times": {"this_property": ["r²SCAN single point with independent-particle optics (12 atoms, 240 k-points, 60-point k-mesh for the optics, 219 bands, k·p interpolation between the k-points): 3.1 min on 4 vCPUs (AMD EPYC)."]}}